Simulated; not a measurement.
{"material": "amorphous SiO₂/largely crystalline HfO₂ with an oxide layer of Nb", "family": "dipole layers between amorphous silica and largely crystalline hafnia", "design": {"dopant": "Nb", "codopant": null, "share": 50}, "added_cations_1e14_per_cm2": {"Nb": 7.26}, "method": "Learned potentials made this structure. NEP89 quenched the two films, and PET-MAD relaxed them, and then, with every mass set to 25 u, melted the middle of the stack at 5000 K, held it at 3200 K for 4.5 ps, cooled it to 1400 K in 9 ps and then to 100 K, and relaxed it. r²SCAN at 500 eV (PAW, Γ point, dipole correction) then relaxed it for up to 12 steps, towards 0.12 eV/Å. Atoms tagged 0 stayed where the potentials put them, and those tagged 2 moved as one body. The undoped stacks' and crystalline oxides' values were calculated beforehand in the DFT code, with the same PAW files. A threshold shift is the vacuum step of a blank, which is the same stack with a layer of HfO₂, less this stack's.", "check_against_measurements": "This method missed its check: for six elements, differences between mean shifts were 0.32 V off, where 0.25 was allowed and predicting no change gives 0.44. That supports a large change's direction, and not its size. The other quantities are unchecked. No measured shift was compared for Nb.", "limits": "There is no silicon channel, gate metal or fixed charge, and the layer was put at the interface by hand. The potentials have no explicit long-range electrostatics. PET-MAD's energies favour large dipoles more than r²SCAN's do, so it probably exaggerates differences between layers. The slab's free faces can set its gap. The melt's height is fixed by an assumed volume for each oxide, which the added thickness mostly repeats.", "note": "This is one small glass. Its step scatters from glass to glass by 0.6 to 1.2 V, depending on the layer, so only the mean of many is a prediction. A state's shares are as the DFT code divides it among the atoms, and another division would give other shares.", "zero_of_the_shifts": "The blank only adds HfO₂ to HfO₂, which should shift nothing, yet its vacuum step lies 0.26 ± 0.05 V from that of the stack with no layer, for an unknown cause. So the zero of these shifts is unsure by about that much, and those from the blank were mostly more negative than the measured ones. This layer's mean shift is negative from the blank and positive from the stack with no layer, so the calculation doesn't show which way it moves a threshold.", "threshold_shift_of_all_cells_V": {"mean": -0.194, "standard_error": 0.054, "cells": 128, "mean_from_the_stack_with_no_layer": 0.071}, "r2SCAN": {"vacuum_step_hafnia_less_silica_eV": -0.126, "slab_gap_eV": 2.18, "highest_filled_state_shares": {"Si": 0.0, "O": 0.95, "Hf": 0.05, "Nb": 0.0}, "lowest_empty_state_shares": {"Si": 0.03, "O": 0.32, "Hf": 0.01, "Nb": 0.64}, "threshold_shift_V": -1.246, "largest_force_left_eV_per_angstrom": 0.113, "dopants": {"Nb": {"effective_coordination_number": 4.63, "oxygen_bond_angstrom": 1.921, "share_of_its_oxygens_on_Si": 0.41, "share_of_its_oxygens_on_Hf": 0.56}}, "Si_O_Si_bridges": 39, "oxygens_on_one_Si": 18, "O_O_bonds": 0}, "structure_from_the_learned_potentials": {"cell_angstrom": [10.5, 10.5, 30.0], "elements": "Si Si Si O Si O Si O O O O Si Si Si Si O O Si O Si Si O O Si O Si O O Si O O Si O Si O Si Si O Si Si Si O O O O O O O O Si O O O O Si O O O O O O O O O O O O O O O O O O Hf Hf O O O O O O O O O Hf O O O O O O O O Hf O O O Hf O Hf O O Hf O Hf Hf Hf O O O Hf O O Hf Hf O O Hf O O Hf Hf O O O Hf Hf O O Hf Hf O Hf O O O O Hf Hf O O Hf O O O O O O O O Nb O Nb O Nb O O Nb O Nb O O Nb O O O Nb O O O O Nb", "tags": "1011110001110111010111011010011010000100011100000101010010010000010101112111121121112221222121112212112211222222221122221121211112112121121212211111111111111111111111111111", "positions_angstrom": [[10.246, 6.447, 12.916], [4.583, 10.281, 6.309], [4.339, 6.798, 10.769], [0.385, 9.606, 12.243], [9.147, 0.296, 15.648], [8.311, 4.082, 10.264], [7.96, 3.932, 8.695], [3.571, 0.845, 5.552], [2.392, 4.998, 7.814], [1.471, 1.728, 12.45], [5.71, 6.772, 9.891], [9.383, 9.015, 12.007], [2.43, 1.911, 6.068], [2.772, 1.238, 11.594], [5.3, 2.528, 10.658], [2.748, 0.884, 10.005], [4.439, 0.126, 7.912], [6.119, 5.774, 16.4], [9.932, 1.533, 7.568], [8.641, 4.065, 11.844], [8.1, 1.161, 11.346], [5.678, 4.005, 11.092], [4.771, 2.489, 9.09], [1.102, 1.422, 14.045], [6.543, 1.488, 10.95], [3.667, 1.329, 8.714], [5.426, 8.643, 14.771], [2.744, 3.464, 5.64], [8.448, 7.494, 6.866], [8.293, 10.228, 12.13], [3.774, 8.295, 11.005], [3.612, 7.319, 6.596], [0.0, 6.044, 14.454], [7.721, 10.218, 6.128], [0.664, 5.128, 5.948], [2.115, 6.365, 8.645], [6.062, 6.389, 8.335], [4.932, 5.766, 17.519], [2.249, 4.91, 6.189], [8.604, 1.15, 8.421], [9.87, 1.815, 5.964], [3.136, 6.14, 9.91], [1.191, 8.687, 9.892], [9.284, 8.23, 10.578], [9.361, 3.34, 5.626], [0.924, 1.578, 5.499], [7.606, 2.42, 8.236], [9.434, 7.773, 8.144], [8.337, 8.736, 5.826], [10.353, 7.786, 9.446], [4.711, 6.505, 7.475], [4.042, 2.219, 11.68], [7.852, 10.403, 7.74], [10.193, 0.679, 14.47], [9.651, 4.77, 6.37], [9.295, 4.494, 7.943], [0.622, 6.362, 9.285], [6.132, 10.405, 5.783], [3.072, 6.178, 5.54], [7.177, 6.987, 16.152], [4.128, 8.732, 6.01], [7.008, 7.414, 7.56], [8.808, 6.131, 6.036], [6.715, 4.896, 8.324], [2.352, 7.602, 7.606], [6.47, 6.994, 19.269], [8.712, 0.802, 5.384], [2.983, 8.272, 13.593], [2.51, 1.845, 7.696], [8.945, 0.926, 9.972], [6.335, 1.909, 17.172], [8.734, 2.438, 12.163], [8.696, 1.732, 24.542], [8.349, 7.046, 20.468], [8.529, 10.272, 20.552], [4.728, 1.955, 20.838], [4.411, 0.36, 15.853], [8.666, 3.483, 22.588], [1.107, 7.033, 12.184], [2.364, 5.129, 19.446], [1.011, 8.718, 24.616], [1.348, 7.348, 18.709], [7.265, 8.697, 20.727], [7.229, 3.054, 19.204], [4.82, 5.22, 23.072], [8.699, 8.725, 24.552], [8.663, 10.472, 22.596], [1.43, 5.257, 17.049], [5.94, 3.474, 22.776], [3.45, 1.725, 24.554], [8.669, 6.982, 22.586], [9.412, 6.933, 18.718], [0.696, 6.977, 22.786], [3.303, 3.531, 20.467], [1.57, 1.854, 17.289], [4.575, 3.409, 18.796], [3.452, 8.716, 24.542], [7.41, 6.974, 24.168], [9.528, 1.679, 20.808], [10.076, 5.229, 23.073], [9.517, 10.405, 18.84], [7.626, 2.863, 15.288], [7.404, 3.478, 24.168], [3.417, 6.954, 22.594], [5.978, 1.631, 15.146], [3.071, 6.577, 18.02], [10.076, 8.724, 23.085], [3.41, 10.477, 22.597], [3.411, 3.465, 22.588], [3.45, 5.212, 24.548], [10.076, 1.726, 23.08], [1.009, 1.726, 24.61], [1.006, 5.226, 24.606], [7.407, 10.476, 24.176], [0.382, 5.484, 18.962], [6.648, 0.262, 19.668], [0.688, 3.476, 22.79], [2.161, 10.472, 24.185], [6.26, 8.722, 24.6], [0.689, 10.473, 22.802], [8.747, 3.562, 20.49], [2.581, 0.22, 17.087], [6.255, 5.225, 24.597], [1.501, 10.273, 18.846], [8.696, 5.233, 24.539], [5.657, 4.551, 12.996], [5.976, 4.953, 19.305], [5.332, 0.481, 13.47], [6.384, 9.321, 17.45], [2.159, 6.968, 24.179], [0.162, 8.864, 18.086], [4.104, 8.138, 18.525], [4.819, 1.726, 23.078], [9.755, 8.667, 20.899], [6.257, 1.731, 24.601], [9.837, 3.556, 18.72], [2.527, 5.28, 14.338], [4.828, 8.72, 23.075], [0.48, 1.545, 18.942], [5.935, 10.475, 22.791], [1.319, 9.27, 16.566], [2.16, 3.472, 24.177], [5.942, 6.97, 22.777], [4.189, 0.444, 18.467], [7.572, 4.697, 12.88], [9.904, 5.074, 12.098], [5.147, 3.09, 14.166], [1.702, 2.427, 20.159], [4.683, 8.851, 20.965], [9.096, 9.264, 16.283], [0.678, 4.593, 15.46], [4.531, 6.189, 12.322], [1.976, 8.631, 11.639], [7.576, 0.185, 15.058], [8.103, 3.019, 17.034], [10.041, 5.22, 20.816], [3.215, 7.204, 16.091], [7.01, 8.841, 15.905], [9.24, 1.427, 16.831], [5.428, 1.626, 19.064], [9.591, 4.176, 16.234], [7.504, 5.16, 20.633], [3.638, 6.665, 14.428], [9.191, 7.724, 13.021], [4.745, 5.046, 20.842], [1.033, 2.928, 14.651], [5.612, 8.798, 19.485], [2.301, 0.54, 14.717], [3.036, 10.3, 12.315], [5.394, 5.676, 14.914], [7.037, 4.697, 17.197], [4.016, 9.989, 14.152]]}, "structure_after_r2SCAN": {"cell_angstrom": [10.5, 10.5, 30.0], "elements": "Si Si Si O Si O Si O O O O Si Si Si Si O O Si O Si Si O O Si O Si O O Si O O Si O Si O Si Si O Si Si Si O O O O O O O O Si O O O O Si O O O O O O O O O O O O O O O O O O Hf Hf O O O O O O O O O Hf O O O O O O O O Hf O O O Hf O Hf O O Hf O Hf Hf Hf O O O Hf O O Hf Hf O O Hf O O Hf Hf O O O Hf Hf O O Hf Hf O Hf O O O O Hf Hf O O Hf O O O O O O O O Nb O Nb O Nb O O Nb O Nb O O Nb O O O Nb O O O O Nb", "tags": "1011110001110111010111011010011010000100011100000101010010010000010101112111121121112221222121112212112211222222221122221121211112112121121212211111111111111111111111111111", "positions_angstrom": [[10.296, 6.518, 12.878], [4.583, 10.281, 6.309], [4.339, 6.888, 10.728], [0.391, 9.682, 12.184], [9.207, 0.511, 15.554], [8.332, 4.105, 10.253], [7.96, 3.932, 8.695], [3.571, 0.845, 5.552], [2.392, 4.998, 7.814], [1.465, 1.85, 12.373], [5.723, 6.819, 9.875], [9.394, 9.073, 11.968], [2.43, 1.911, 6.068], [2.766, 1.328, 11.556], [5.31, 2.583, 10.653], [2.733, 0.901, 9.989], [4.439, 0.126, 7.912], [6.247, 6.028, 16.312], [9.932, 1.533, 7.568], [8.683, 4.122, 11.826], [8.118, 1.219, 11.35], [5.674, 4.071, 11.066], [4.771, 2.489, 9.09], [1.167, 1.612, 13.99], [6.564, 1.56, 10.962], [3.667, 1.329, 8.714], [5.479, 8.827, 14.705], [2.744, 3.464, 5.64], [8.448, 7.494, 6.866], [8.299, 10.276, 12.123], [3.772, 8.392, 10.895], [3.612, 7.319, 6.596], [0.09, 6.16, 14.415], [7.721, 10.218, 6.128], [0.664, 5.128, 5.948], [2.115, 6.365, 8.645], [6.062, 6.389, 8.335], [5.096, 6.084, 17.457], [2.249, 4.91, 6.189], [8.604, 1.15, 8.421], [9.87, 1.815, 5.964], [3.151, 6.167, 9.9], [1.192, 8.744, 9.849], [9.285, 8.29, 10.542], [9.361, 3.34, 5.626], [0.924, 1.578, 5.499], [7.606, 2.42, 8.236], [9.434, 7.773, 8.144], [8.337, 8.736, 5.826], [10.371, 7.824, 9.433], [4.711, 6.505, 7.475], [4.04, 2.286, 11.645], [7.852, 10.403, 7.74], [10.264, 0.866, 14.384], [9.651, 4.77, 6.37], [9.295, 4.494, 7.943], [0.629, 6.387, 9.295], [6.132, 10.405, 5.783], [3.072, 6.178, 5.54], [7.312, 7.218, 16.029], [4.128, 8.732, 6.01], [7.008, 7.414, 7.56], [8.808, 6.131, 6.036], [6.715, 4.896, 8.324], [2.352, 7.602, 7.606], [6.668, 7.32, 19.185], [8.712, 0.802, 5.384], [3.039, 8.402, 13.522], [2.51, 1.845, 7.696], [8.951, 0.957, 9.972], [6.401, 2.169, 17.083], [8.766, 2.495, 12.159], [8.916, 2.085, 24.464], [8.532, 7.375, 20.405], [8.697, 10.614, 20.486], [4.944, 2.298, 20.779], [4.484, 0.543, 15.808], [8.885, 3.836, 22.509], [1.148, 7.123, 12.142], [2.556, 5.452, 19.409], [1.231, 9.071, 24.537], [1.54, 7.657, 18.68], [7.454, 9.028, 20.664], [7.428, 3.339, 19.102], [5.04, 5.573, 22.993], [8.919, 9.077, 24.473], [8.883, 10.824, 22.517], [1.545, 5.496, 17.012], [6.16, 3.826, 22.697], [3.67, 2.078, 24.476], [8.888, 7.335, 22.508], [9.6, 7.26, 18.653], [0.915, 7.33, 22.708], [3.519, 3.878, 20.41], [1.692, 2.136, 17.237], [4.764, 3.736, 18.725], [3.671, 9.068, 24.464], [7.629, 7.326, 24.09], [9.742, 2.009, 20.75], [10.295, 5.581, 22.995], [9.666, 10.772, 18.765], [7.65, 3.105, 15.172], [7.624, 3.831, 24.09], [3.636, 7.307, 22.516], [6.022, 1.823, 15.09], [3.253, 6.912, 17.996], [10.296, 9.076, 23.006], [3.63, 10.83, 22.519], [3.631, 3.818, 22.51], [3.669, 5.564, 24.47], [10.296, 2.079, 23.002], [1.229, 2.079, 24.532], [1.226, 5.579, 24.528], [7.627, 10.828, 24.098], [0.585, 5.798, 18.929], [6.828, 0.564, 19.551], [0.908, 3.829, 22.711], [2.38, 10.824, 24.107], [6.48, 9.074, 24.521], [0.909, 10.826, 22.724], [8.943, 3.887, 20.411], [2.688, 0.484, 17.07], [6.474, 5.577, 24.519], [1.667, 10.575, 18.845], [8.916, 5.585, 24.46], [5.687, 4.704, 12.942], [6.175, 5.272, 19.224], [5.356, 0.651, 13.408], [6.484, 9.58, 17.329], [2.379, 7.321, 24.1], [0.298, 9.16, 18.133], [4.272, 8.476, 18.448], [5.039, 2.078, 22.999], [9.951, 9.02, 20.77], [6.477, 2.084, 24.522], [10.096, 3.857, 18.712], [2.63, 5.432, 14.348], [5.047, 9.072, 22.997], [0.682, 1.871, 18.958], [6.155, 10.828, 22.713], [1.405, 9.544, 16.57], [2.38, 3.825, 24.098], [6.161, 7.323, 22.699], [4.319, 0.783, 18.422], [7.602, 4.792, 12.816], [9.95, 5.135, 12.075], [5.157, 3.25, 14.09], [1.948, 2.732, 20.131], [4.87, 9.183, 20.874], [9.158, 9.505, 16.205], [0.814, 4.765, 15.453], [4.552, 6.33, 12.284], [1.998, 8.737, 11.606], [7.64, 0.417, 14.945], [8.179, 3.251, 16.904], [10.226, 5.564, 20.76], [3.309, 7.445, 16.037], [7.108, 9.062, 15.799], [9.276, 1.664, 16.704], [5.589, 1.94, 18.999], [9.702, 4.34, 16.191], [7.704, 5.479, 20.532], [3.717, 6.839, 14.394], [9.224, 7.778, 12.974], [4.961, 5.396, 20.757], [1.12, 3.122, 14.57], [5.807, 9.12, 19.41], [2.381, 0.753, 14.655], [3.048, 10.401, 12.284], [5.496, 5.868, 14.849], [7.167, 4.953, 17.096], [4.063, 10.156, 14.11]]}, "run_times": ["melt and quench of 2 cells with the learned potential PET-MAD, 64 runs (172 atoms): 2,460 to 5,323 s each on 4 vCPUs (AMD EPYC, Intel Xeon).", "r²SCAN relaxation, 128 runs (172 atoms): 103 to 619 s each on 16 vCPUs (AMD EPYC, Intel Xeon).", "HSE06 single point, 4 runs (172 atoms): 422 to 573 s each on 16 vCPUs (AMD EPYC)."]}